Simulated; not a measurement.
{"formula": "Ge", "crystal": "Ge", "space_group": "Fd-3m", "property": "how much a point defect lowers the lattice thermal conductivity", "of": {"defect": "Nb on Ge's site", "site": "8a (0.125, 0.125, 0.125)", "charge": 0, "unpaired_electrons": 1, "guest's_distance_from_that_site_in_r²SCAN_Å": 0.0, "masses_amu": {"Nb": 92.9, "Ge": 72.6}, "1e20_per_cm3_as_percent_of_the_atoms": 0.23}, "series": ["Defects on Ge's site in Ge, at a charge of 0, as scatterers of heat", "Nb on Ge's site in Ge, at each charge, as a scatterer of heat", "Nb on Ge's site in different crystals, at a charge of 0, as a scatterer of heat"], "method": {"programs": "VASP 6.6.1 for the forces, phono3py 4.13 for three-phonon scattering and the Boltzmann equation, FourPhonon 1.3 for four-phonon scattering, and our own scripts for the sum over the three lowest branches, isotope scattering (by Tamura's formula), relaxations, force constants and T-matrix", "steps": ["The defect's spin and starting structure were taken from a separate search of ours in VASP, among several structures. By that search's energies in r²SCAN, set against HSE06's band edges, this is its stable charge for Fermi levels from 0 to 0.15 eV above the valence-band top, in a gap of 0.76 eV.", "It was relaxed in r²SCAN in supercells of 64 and 216 sites, and from r²SCAN's structure in HSE06 and in PBEsol in 64, each at that method's own lattice constants, with its spin held. Since one k-point can distort a defect in the small supercell, r²SCAN relaxed it there with 4 symmetric ones, and the force that one alone then leaves was taken out of the other two methods' relaxations. Its distances and stretching constants are given for the large supercell in r²SCAN, and for the small one in the other two. ", "In each of those, force constants were calculated for the guest and its first neighbours, and for any far-moved or spin-bearing atoms and their neighbours, by moves of ±0.02 Å, with symmetry used for equivalent atoms. In r²SCAN's small supercell that was done for the nearest 17 atoms, out to about the second neighbours, and every method takes the outer ones' part from there. HSE06 and PBEsol take the change from the small supercell to the large one from r²SCAN. Further out, to about 11 Å, the change in the force constants comes from the defect's strain and the pure crystal's third-order constants.", "Each phonon's rate of scattering is the T-matrix's, which holds to all orders for one defect in an endless crystal (after Mingo and others, 2010). It's averaged over the defect's orientations, multiplied by the concentration, and added to the phonon's other rates. A rate that is given for a frequency is a weighted mean over the phonons within about 12% of it, each scaled to it as the fourth power (or within about 20% and as the square, for the pure crystal's). So near a sharp resonance it can be far from the rate at that very frequency. Mass and bonds interfere, so their separate parts don't add up to the whole. A resonance here is a frequency at which one scattering channel's phase shift rises through an odd multiple of π/2, where that channel scatters as strongly as it can. It may be sharp or very broad, and is counted only if the shift goes on by at least 0.1π before it falls back. The shifts are found with the crystal's spectrum smoothed over about 0.2% of its highest frequency, so a resonance that needs a sharper feature of that spectrum, such as a flat band's edge, isn't counted. In 200 tests on coarser grids of frequencies and wavevectors, 96% gave the same result within 3%. In the others the lowest resonance moved by up to 60%, or was found on only one grid.", "The pure crystal was relaxed in each method, at 0 K and with no thermal expansion. HSE06's was relaxed in r²SCAN with the hybrid's change in the forces and stress added, as found in a supercell of 64 atoms.", "Its harmonic force constants come from moving each atom by ±0.02 Å, in r²SCAN in a supercell of 216 atoms. HSE06's and PBEsol's are those, plus the method's own difference from r²SCAN in 64 atoms. Each supercell has one k-point, away from Γ, and a cutoff of 420 eV. The host's Ge has its d shell in the PAW core.", "Its third- and fourth-order constants were fitted to the forces in small, randomly shaken supercells, in r²SCAN and in PBEsol. HSE06 has no fit of its own. It takes r²SCAN's, with the third order multiplied by 1.01, the ratio of the two methods' cubic forces in one shaken supercell.", "The conductivity is the lattice's alone, with three-phonon, four-phonon and natural isotope scattering, and is a mean over directions unless one is named. Relaxation times were summed over a mesh of 29,791 wavevectors, except in the three lowest branches, which our own script summed over 6,000 distinct ones that crowd towards Γ. There the three- and four-phonon rates are interpolated, with the three-phonon ones near Γ calculated on meshes two and four times as fine. For longer waves than were calculated, both are taken to fall as the square of the frequency. What the full solution of the Boltzmann equation adds to the relaxation times' result was taken from a mesh of 9,261 wavevectors, and the tunnelling between branches was added."], "known_error": "This method missed our pass mark against measurements at 300 K. For 11 impurities that give few free carriers, r²SCAN's added thermal resistivity is typically off by a factor of 1.6, either way, where the mark was 1.5. The worst three are off by 2.5 to 3, and the conductivity itself typically by 22%. Of 21 pairs of their samples that differ clearly, 15 are in the right order. A twelfth impurity gave no result. The change in the force constants is cut off beyond the nearest atoms, in every method alike. Against r²SCAN's own forces for a frozen sound wave, on ten dopants, that put the bonds' part of the scattering off by about 10% in the middle of the acoustic band, and by a typical factor of 1.5 (2.7 at worst) at the lowest frequencies tested, either way. Against published calculations of 12 defects, r²SCAN's added resistivity is within 40% for nine. For three shallow dopants it's about two to four times smaller than theirs, which we haven't explained."}, "results": {"r²SCAN": {"mean_conductivity_at_300_K_W_per_m_K": {"pure": 57.9, "1e17 per cm³": 57.8, "1e18 per cm³": 56.6, "1e19 per cm³": 48.9, "1e20 per cm³": 29.4, "1e21 per cm³": 10.6}, "defects_per_cm3_that_lower_it_by": {"a tenth": 5.4e+18, "half": 1e+20}, "with_1e20_defects_per_cm3": {"fall_at_300_K_percent": 49, "added_thermal_resistivity_at_300_K_m_K_per_kW": 17, "conductivity_at_300_K_with_part_of_the_scattering_W_per_m_K": {"the change of mass alone": 56.2, "the change of the bonds alone": 29.7}, "other_conductivities_W_per_m_K": {"at 200 K": {"pure": 90.7, "with_defects": 39.2}, "at 400 K": {"pure": 42.4, "with_defects": 23.8}, "at 600 K": {"pure": 27.0, "with_defects": 17.2}, "with boundaries that limit free paths to 20 nm, at 300 K": {"pure": 8.64, "with_defects": 6.56}, "with boundaries that limit free paths to 100 nm, at 300 K": {"pure": 19.9, "with_defects": 11.9}, "with boundaries that limit free paths to 1000 nm, at 300 K": {"pure": 37.5, "with_defects": 18.5}}, "below_which_half_of_the_heat_is_carried_by_relaxation_times_at_300_K": {"frequency_THz": {"pure": 1.7}, "free_path_nm": {"pure": 270}}, "mean_scattering_rates_of_phonons_at_300_K_per_ns": {"0.5 THz": {"by_the_defects": 0.17, "by_their_mass_alone": 0.00086, "by_their_bonds_alone": 0.17, "in_the_pure_crystal": 0.72}, "1 THz": {"by_the_defects": 3.6, "by_their_mass_alone": 0.016, "by_their_bonds_alone": 3.5, "in_the_pure_crystal": 3.2}, "1.5 THz": {"by_the_defects": 50, "by_their_mass_alone": 0.13, "by_their_bonds_alone": 43, "in_the_pure_crystal": 8.7}, "2 THz": {"by_the_defects": 140, "by_their_mass_alone": 1.2, "by_their_bonds_alone": 150, "in_the_pure_crystal": 21}, "3 THz": {"by_the_defects": 68, "by_their_mass_alone": 2.1, "by_their_bonds_alone": 67, "in_the_pure_crystal": 58}, "4 THz": {"by_the_defects": 12, "by_their_mass_alone": 0.81, "by_their_bonds_alone": 11, "in_the_pure_crystal": 55}}}, "lowest_resonance": {"frequency_THz": 1.8}, "the_guest's_neighbours": [{"to": "4 Ge", "distance_Å": 2.54, "stretching_constant_eV_per_Å2": 8.7}], "Ge's_neighbours_in_the_pure_crystal": [{"to": "4 Ge", "distance_Å": 2.46, "stretching_constant_eV_per_Å2": 6.8}], "principal_stiffnesses_against_moving_that_atom_alone_eV_per_Å2": {"Nb": [12.8, 12.8, 12.8], "Ge in the pure crystal": [11.7, 11.7, 11.7]}}, "HSE06": {"no_result": "Relaxed in HSE06 with one k-point, an atom moved 0.07 Å from its place in r²SCAN. But with the effect of 4 symmetric k-points added, as found in r²SCAN, the structure that it reached lies 0.004 eV above its unrelaxed start. So that move is probably false, and no values are given."}, "PBEsol": {"no_result": "Relaxed in PBEsol, in the small supercell, its highest filled level lies only 0.05 eV below the lowest empty one of that spin. Its vibrations would then mix those levels, which force constants don't describe."}}, "agreement": "Fewer than two methods gave a result, so there's nothing to compare.", "structure": {"host": {"cell_in_Å": {"r²SCAN": {"a": 5.68}, "HSE06": {"a": 5.675}, "PBEsol": {"a": 5.701}}, "sites_in_r²SCAN": [["Ge", "8a", 0.125, 0.125, 0.125]], "origin_choice": 2, "starting_structure": "a measured one from the Crystallography Open Database"}, "the_guest's_place_in_r²SCAN_as_fractions_of_the_cell": [0.125, 0.125, 0.125], "nearby_atoms_in_r²SCAN_in_Å_from_the_guest_with_x_along_a_and_y_in_the_plane_of_a_and_b": [["Nb", 0.0, 0.0, 0.0], ["Ge", 1.46, -1.46, 1.48], ["Ge", 1.46, 1.46, -1.48], ["Ge", -1.46, -1.46, -1.48], ["Ge", -1.46, 1.46, 1.48], ["Ge", -2.85, -2.85, 0.0], ["Ge", 2.85, 2.85, 0.0], ["Ge", -2.85, 2.85, 0.0], ["Ge", 2.85, -2.85, 0.0], ["Ge", -0.01, 2.86, 2.87], ["Ge", -0.01, -2.86, -2.87], ["Ge", -2.86, 0.01, 2.87], ["Ge", 2.86, 0.01, -2.87], ["Ge", 0.01, 2.86, -2.87], ["Ge", -2.86, -0.01, -2.87], ["Ge", 0.01, -2.86, 2.87], ["Ge", 2.86, -0.01, 2.87]]}, "notes": {"on all the methods": ["These values are for this defect alone, spread at random, with no clusters or precipitates. The higher concentrations may be far more than the crystal can dissolve.", "Scattering by the defect's spin, or by its hopping between equivalent distortions, is left out.", "Spin–orbit coupling is left out.", "In r²SCAN, the added resistivity at 1e20 per cm³ changes by 2.2% without the finest mesh of wavevectors, by relaxation times, and by 2.8% if the second neighbours' own force constants come from the strain alone.", "In the small supercell, one k-point leaves a force of up to 0.22 eV/Å in r²SCAN on the structure that was relaxed with several. So the defect feels its periodic images strongly there, and the other methods' differences from r²SCAN are less sure.", "The pure crystal's band gap closes, or nearly so, at Γ in PBEsol. The supercells' k-points avoid Γ, and have a gap.", "The pure crystal's own force constants and scattering rates were calculated once beforehand, in 178 core-hours, which the runs below leave out."], "on r²SCAN": ["Its highest filled level lies only 0.25 eV below the lowest empty one of that spin. The force constants are sensitive to that gap, and phonons may also scatter by exciting the electrons, which is left out.", "Left free, it lost some of the symmetry of r²SCAN's structure in the small supercell, but gained only 3 meV by that. The single k-point lacks that symmetry too and is the likely cause, so it was relaxed again with the symmetry held, and that is the structure used."]}, "run_times": ["r²SCAN relaxation in VASP, 6 runs (64 to 216 atoms): 431 to 3,644 s each on 32 vCPUs (AMD EPYC, Intel Xeon).", "r²SCAN relaxation in VASP, 3 runs (64 atoms): 198 to 871 s each on 16 vCPUs (AMD EPYC).", "r²SCAN force constants in VASP, 4 runs (64 atoms): 6,387 to 11,291 s each on 16 vCPUs (AMD EPYC).", "the change in the force constants, and the supercell's stability, 8 runs: 2 s each on 4 vCPUs (AMD EPYC, Intel Xeon).", "r²SCAN force constants in VASP, 2 runs (216 atoms): 4,331 to 7,936 s each on 32 vCPUs (AMD EPYC, Intel Xeon).", "the change in the force constants, matched between the supercells, 2 runs: 2 s each on 4 vCPUs (AMD EPYC).", "the T-matrix, and the Boltzmann equation in phono3py, 2 runs: 408 to 410 s each on 16 vCPUs (AMD EPYC).", "the scattering's phase shifts, for any resonances, 2 runs: 57 to 79 s each on 16 vCPUs (AMD EPYC, Intel Xeon).", "HSE06 relaxation in VASP, 6 runs (64 atoms): 1,034 to 7,849 s each on 16 vCPUs (AMD EPYC).", "HSE06 single point, with the orbitals' phases, in VASP, 2 runs (64 atoms): 1,228 to 3,587 s each on 16 vCPUs (AMD EPYC).", "HSE06 force constants in VASP, 7 runs (64 atoms): 3,043 to 15,370 s each on 16 vCPUs (AMD EPYC).", "PBEsol relaxation in VASP, 2 runs (64 atoms): 379 to 784 s each on 16 vCPUs (AMD EPYC)."]}